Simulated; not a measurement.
{"formula": "CsKSb2O4", "space_group": "C2", "property": "electric field gradients and quadrupole couplings", "method": {"name": "r²SCAN", "program": "dft", "known_error": "In our tests on 74 crystals, 83 quadrupole couplings of various elements lay typically 10% from the measured ones, and within 25% four times in five, though small ones can be far off."}, "notes": ["The gradients are for atoms at rest. Vzz is the tensor's principal value of largest size. A coupling is the size of eQVzz/h, for the isotope's tabulated quadrupole moment Q (Stone, IAEA, INDC(NDS)-0833, 2021). A site's number counts its element's sites in the structure's order.", "Spin–orbit coupling is left out, which can move the gradients at and beside Sb. In our tests it moved some heavy elements' by next to nothing, and Bi's in Bi₂Se₃ by over half.", "The remaining notes are on the crystal's structure and ground state.", "The gap in r²SCAN is typically 20 to 30% too narrow, by our tests."], "structure": {"cell": {"a": 7.865, "b": 9.996, "c": 5.554, "beta": 123.77}, "sites": [["Cs", "2a", 0, 0, 0], ["K", "2b", 0, 0.7253, 0.5], ["Sb", "2a", 0, 0.4193, 0], ["Sb", "2b", 0, 0.2563, 0.5], ["O", "4c", 0.1818, 0.3757, 0.4586], ["O", "4c", 0.1817, 0.2971, 0.9632]], "relaxed_in": "r²SCAN", "starting_structure": "a calculated one from the Open Quantum Materials Database"}, "values": {"sites": {"Cs": {"Vzz_1e21_V_per_m2": 7.77, "asymmetry": 0.45, "isotope": "133Cs", "quadrupole_coupling_size_MHz": 0.645, "highest_NQR_line_MHz": 0.135}, "K": {"Vzz_1e21_V_per_m2": -3.52, "asymmetry": 0.45, "isotope": "39K", "quadrupole_coupling_size_MHz": 5.13, "highest_NQR_line_MHz": 2.65}, "Sb1": {"Vzz_1e21_V_per_m2": -37.2, "asymmetry": 0.53, "Vzz_axis": "along b", "isotope": "121Sb", "quadrupole_coupling_size_MHz": 489, "highest_NQR_line_MHz": 140}, "Sb2": {"Vzz_1e21_V_per_m2": -36.9, "asymmetry": 0.58, "Vzz_axis": "along b", "isotope": "121Sb", "quadrupole_coupling_size_MHz": 484, "highest_NQR_line_MHz": 137}, "O1": {"Vzz_1e21_V_per_m2": 7.94, "asymmetry": 0.38, "isotope": "17O", "quadrupole_coupling_size_MHz": 4.92, "highest_NQR_line_MHz": 1.44}, "O2": {"Vzz_1e21_V_per_m2": 7.9, "asymmetry": 0.5, "isotope": "17O", "quadrupole_coupling_size_MHz": 4.89, "highest_NQR_line_MHz": 1.41}}}, "ground_state": {"method": "r²SCAN", "program": "dft", "energy_above_hull_meV_per_atom": 21, "magnetic_order": "none"}, "notes_on_the_results": {"notes": ["By Löwdin's projections, Sb1's p orbital along the axis of Vzz holds 0.98 electrons, and the two across it 0.56 each on average; Sb2's p orbital along the axis of Vzz holds 0.93 electrons, and the two across it 0.56 each on average. These counts move charge from anions to cations, so they compare only between sites with like neighbours, and to about 0.03 electron. In our tests such counts followed large changes of a gradient, but not always those of about 10%."]}, "run_times": {"this_property": ["r²SCAN single point with electric field gradients (8 atoms, 224 k-points): 33 s on 4 vCPUs (Intel Xeon).", "r²SCAN single point (8 atoms, 224 k-points): 46 s on 4 vCPUs (Intel Xeon).", "Together these used 5.3 vCPU-minutes."]}}